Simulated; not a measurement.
{"formula": "MgS", "space_group": "R3m", "property": "large polarons", "method": {"name": "r²SCAN, by Fröhlich's model and Feynman's solution of it, from the band masses, the Born charges and the vibrations at Γ", "program": "dft", "known_error": "In our tests on six simple semiconductors and halides, the electrons' coupling lay within 20% of the value that follows from measurements in five (listed by Devreese, arXiv:cond-mat/0004497) and was half of it in CuCl (whose measured phonon we took from memory), and holes, edges of d or f bands and compounds of Pb, Bi or Po weren't tested."}, "notes": ["Masses are in electron masses, at the polar phonons' energy from each band edge, and α is the Fröhlich coupling. The model leaves out short-range forces, which can trap a carrier whatever its α.", "The remaining notes are on the crystal's structure and ground state.", "The gap in r²SCAN is typically 20 to 30% too narrow, by our tests."], "values": {"electron_frohlich_coupling": 0.897, "electron_polaron_binding_meV": 49, "electron_polaron_mass_m_e": 0.33, "hole_frohlich_coupling": 2.56, "hole_polaron_binding_meV": 142, "hole_polaron_mass_m_e": null, "mean_longitudinal_polar_phonon_meV": 54}, "structure": {"cell": {"a": 4.011, "c": 58.633}, "sites": [["Mg", "3a", 0, 0, 0], ["Mg", "3a", 0, 0, 0.111], ["Mg", "3a", 0, 0, 0.222], ["Mg", "3a", 0, 0, 0.389], ["Mg", "3a", 0, 0, 0.611], ["Mg", "3a", 0, 0, 0.8334], ["S", "3a", 0, 0, 0.0419], ["S", "3a", 0, 0, 0.1529], ["S", "3a", 0, 0, 0.2639], ["S", "3a", 0, 0, 0.4308], ["S", "3a", 0, 0, 0.6529], ["S", "3a", 0, 0, 0.8751]], "relaxed_in": "r²SCAN", "starting_structure": "a calculated one from the Alexandria database"}, "ground_state": {"method": "r²SCAN", "program": "dft", "energy_above_hull_meV_per_atom": 29, "magnetic_order": "none"}, "notes_on_the_results": {"notes": ["ε∞ is 3.76 and ε₀ is 6.27, and 1/ε∞ − 1/ε₀, as a mean over directions, is 0.106. The longitudinal polar modes that screen most lie at about 54 meV.", "Electrons, at Γ: the conductivity mass is 0.28, and α uses ⟨√m⟩² = 0.28. Summed over the polar modes, α is 0.90, and with a mean phonon of 54 meV the length √(ħ/2mω) is 16.0 Å. The polaron is bound by 48.6 meV, and its mass is 0.33.", "Holes, at Γ: the conductivity mass is 2.3, and α uses ⟨√m⟩² = 2.3, over 3 bands. Summed over the polar modes, α is 2.56, and with a mean phonon of 54 meV the length √(ħ/2mω) is 5.6 Å. The polaron is bound by 142 meV, and its mass is 4.1. The bands' mixing, which is left out, would make the polaron heavier. By direction and band, the masses run from about 0.34 to 6.6 or more, so one mass stands for them only roughly. So heavy a carrier, with so short a length, may really be a small polaron, which this model doesn't describe. The band is no ellipsoid, and by a rough estimate its warping could change the polaron's mass by over a fifth. So the polaron's mass counts as no value.", "Each band within 0.12 eV of an edge is calculated out to 0.4 Å⁻¹ from it, and interpolated smoothly between the calculated directions. The conductivity mass is from the carriers' mean squared speed in those bands, by Boltzmann's weights. Their kT is set to two fifths of the phonons' energy, so that a parabolic band's current would be carried at that energy.", "For the coupling and the range of masses, a band is taken as a parabola in each direction, which understates α and the polaron's mass where it flattens further out. Where it doesn't reach the phonons' energy, the parabola is fitted where it comes nearest to that, and is rough. In the coupling, a split-off band counts by its Boltzmann factor at 300 K, or is left out if it's over 0.04 eV away and flat in some direction. A polaron's mass is the conductivity mass times the factor that Feynman's whole solution gives for the ellipsoid that best fits its band.", "The remaining notes are on the crystal's structure and ground state.", "The crystal lies 29 meV per atom above another structure of this formula, a measured one (COD 9008672) in space group Fm-3m."]}, "run_times": {"this_property": ["r²SCAN DFPT Γ-point phonons, permittivity and Born charges with their ground state (12 atoms, 49 k-points, further k-points of its own for the field's response): 16 s on 16 vCPUs (AMD EPYC).", "r²SCAN single point with band energies (12 atoms, 49 k-points, bands at 56 k-points): 21 s on 4 vCPUs (Intel Xeon).", "r²SCAN single point with band energies (12 atoms, 49 k-points, bands at 169 k-points): 35 s on 4 vCPUs (Intel Xeon).", "Together these used 8.0 vCPU-minutes."]}}